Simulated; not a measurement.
{"formula": "NaSmCoWO6", "space_group": "P2_1", "property": "magnetic ordering temperature, exchange couplings and magnons", "method": {"name": "r²SCAN+U (U = 2.3 eV on Co and 3 eV on W) fit to collinear orders' energies, with a classical Monte Carlo", "program": "Our DFT code and UppASD 6.0.2", "known_error": "On oxides and fluorides with a U it was mostly too low, and came within a quarter of the measured ordering temperature for 7 of 9 in our first test but only 1 of 11 in a second, where it gave 0.1 to 2 times the measured one, and it was far too high for a ferromagnetic iodide."}, "notes": ["The couplings are from the energies of collinear orders, with the relaxed crystal held. 21 runs were made, in cells of up to 40 atoms. The k-meshes have 18 to 36 points.", "The magnons are from linear spin-wave theory without anisotropy.", "The Curie–Weiss temperature is much rougher than an ordering temperature, and can have the wrong sign where couplings compete.", "A coupling's neighbours are the number of such pairs that an atom of its first site has, on average.", "With the same couplings, quantum spins S would have mean-field and Curie–Weiss temperatures (S + 1)/S times as large as these classical ones.", "With a U the couplings and magnons may still be too strong. Classical spins order too low, which can hide that in the temperature.", "The values leave out spin–orbit coupling.", "The remaining notes are on the crystal's structure and ground state.", "Sm is calculated as trivalent, with its 4f electrons held in the core, so their moment and levels are left out. Its PAW file is pslibrary's, regenerated with an added f projector that was set by agreement with VASP.", "Sm's empty 4f level may really lie below the conduction band, and narrow the gap.", "The ground state's band edges weren't searched for again with spin–orbit coupling, so its gap with that may be too wide. VASP's runs for spin–orbit coupling didn't start from the ground state's filling of the orbitals, and with a U they may have ended in others.", "In our tests on oxides, the gap in r²SCAN with a U missed measured ones by 0.5 eV on average, and was about as often too wide as too narrow.", "With spin–orbit coupling a gap in r²SCAN+U is usually too narrow, so it needn't be nearer the real one than the gap without.", "The ground state's values with spin–orbit coupling are our DFT code's without it, plus the changes that VASP finds in r²SCAN+U, since our DFT code can't add it with our PAW files that hold 4f electrons in the core.", "r²SCAN+U can choose the wrong magnetic order, or give one to a crystal that really has none."], "structure": {"cell": {"a": 5.415, "b": 5.543, "c": 7.83, "beta": 90.3}, "sites": [["Na", "2a", 0.246, 0, 0.0007], ["Sm", "2a", 0.2627, 0.0906, 0.5001], ["Co", "2a", 0.2505, 0.5391, 0.7525], ["W", "2a", 0.2418, 0.535, 0.2328], ["O", "2a", 0.0448, 0.219, 0.7793], ["O", "2a", 0.0715, 0.2414, 0.2148], ["O", "2a", 0.1563, 0.508, 0.4936], ["O", "2a", 0.3302, 0.5652, 0.0107], ["O", "2a", 0.4446, 0.8082, 0.3092], ["O", "2a", 0.4725, 0.835, 0.6927]], "relaxed_in": "r²SCAN+U (U = 2.3 eV on Co and 3 eV on W)", "starting_structure": "a calculated one from the Open Quantum Materials Database"}, "values": {"neel_temperature_without_4f_moments_K": 9.9, "mean_field_temperature_without_4f_moments_K": 13, "curie_weiss_temperature_without_4f_moments_K": -13, "model_keeps_the_order": true, "magnon_bandwidth_meV": 2.6, "fastest_magnon_speed_km_per_s": 1.7, "slowest_magnon_speed_km_per_s": 1.0, "mean_spins_with_what_they_induce_μB": {"Co": 3.0}, "chief_couplings": [{"pair": "Co–Co", "distance_Å": 5.42, "neighbours": 2, "spins": "opposed", "J_meV": -0.14}, {"pair": "Co–Co", "distance_Å": 5.47, "neighbours": 2, "spins": "opposed", "J_meV": -0.41}, {"pair": "Co–Co", "distance_Å": 5.49, "neighbours": 2, "spins": "parallel", "J_meV": 0.1}, {"pair": "Co–Co", "distance_Å": 5.54, "neighbours": 2, "spins": "parallel", "J_meV": -0.13}, {"pair": "Co–Co", "distance_Å": 5.54, "neighbours": 2, "spins": "opposed", "J_meV": 0.11}, {"pair": "Co–Co", "distance_Å": 5.54, "neighbours": 2, "spins": "parallel", "J_meV": 0.06}, {"pair": "Co–Co", "distance_Å": 7.75, "neighbours": 2, "spins": "opposed", "J_meV": -0.53}, {"pair": "Co–Co", "distance_Å": 7.83, "neighbours": 2, "spins": "opposed", "J_meV": -0.71}]}, "ground_state": {"method": "r²SCAN+U", "program": "our DFT code", "energy_above_hull_meV_per_atom": 0, "magnetic_order_without_4f_moments": "antiferromagnetic"}, "notes_on_the_results": {"notes": ["They are fitted to E = −Σ J e·e over pairs of unit vectors, so a positive J favours parallel spins. There are 8 couplings, out to 7.8 Å, which take in those of longer bonds. The fit has no separate term for one bond within that reach. The fit misses the energies by 0.00 meV per spin, where those energies span 3.3 meV per spin. The 4f spins of Sm are left out, since those electrons are held in the core. So these results are for the other spins alone. In the real crystal the 4f spins couple to those, which can change the order, its temperature and its magnons, most where the other spins' own couplings are weak.", "All of one atom's couplings add up to: Co +3.42 meV. In such a sum each counts as positive where it favours this order. In the model, parallel spins lie 3.3 meV per spin above this order, with the structure held.", "In the model this order is stable against every small turn, so no spiral, canting or other order lies lower."]}, "run_times": {"this_property": ["Our DFT code, r²SCAN+U single point, 20 runs (spin-polarised): from 18 s (20 atoms, 36 k-points) to 54 s (40 atoms, 24 k-points) on 16 vCPUs (AMD EPYC), summing to 13 min.", "Our DFT code, r²SCAN+U single point (20 atoms, 36 k-points, spin-polarised): 33 s on 4 vCPUs (AMD EPYC).", "UppASD, classical Heisenberg Monte Carlo temperature scan with the model's ground state and spin waves (4 spins and 32 couplings per cell, supercells of some thousands of spins): 19 s on 16 vCPUs (AMD EPYC).", "Together these used 3.6 vCPU-hours."]}}